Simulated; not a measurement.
{"formula": "CaMgSn", "space_group": "P4/nmm", "property": "lattice thermal conductivity", "of": {"temperature_K": 300}, "method": {"name": "the phonons' Boltzmann equation with three-phonon, four-phonon and isotope scattering but none by electrons, and wave-like tunnelling between branches, on forces from r²SCAN", "program": "The DFT code, phono3py 4.13 and FourPhonon 1.3, with our own scripts for the force constants", "known_error": "In our test of r²SCAN near 300 K on 44 crystals that are bonded in three dimensions, it lay typically 13% above single crystals' measured values and 50% above polycrystals', and one in ten was off by a factor of 2. None of those was a metal or a magnet, or held hydrogen."}, "notes": ["The crystal is taken as perfectly ordered, and any mixing of its elements on one kind of site, as in a solid solution, would usually lower the conductivity, and greatly if their masses differ widely.", "The conductivity is a mean over directions, for the perfect lattice as it is at 0 K, whether or not that survives to this temperature.", "The force constants were fitted to the forces in 108 randomly displaced supercells, without the long-range forces of Born charges, for which the crystal's gap in r²SCAN is too narrow.", "The strongest bonds set the cubic forces' share, which says little of a loosely held atom.", "The carriers' medians are weighted by the heat that each mode carries, and that of the free path needn't be the product of the other two. These medians follow whichever modes still carry the heat, so more scattering can raise them.", "Branches are counted from the lowest at each wavevector.", "The phonons' mesh has 2,025 wavevectors, and a listed mode's share of the heat is that of all its equivalent wavevectors together. The modes nearest Γ also stand for the longer waves that the mesh misses, so their shares, and those of the lowest frequencies, depend on the mesh.", "Tunnelling between branches is in the conductivity, and is left out of the shares of the heat and of the medians.", "The grains' walls are taken to scatter every phonon. The values by axis within one grain include tunnelling.", "As calculated, the crystal has no gap, or one of under 0.1 eV. Heat that electrons carry, which is most of a good metal's, is left out, and so is their scattering of phonons.", "The heat capacity and the diffusivity too are the vibrations' alone.", "Wavevectors q are in the reciprocal axes of the conventional cell.", "The values leave out spin–orbit coupling."], "caution": "The crystal's structure or ground state is in some doubt; see the notes after the results.", "values": {"conductivity_W_per_m_K": 4.4, "conductivity_by_axis_W_per_m_K": {"a": 4.8, "b": 4.8, "c": 3.6}, "isotopically_pure_conductivity_W_per_m_K": 4.6, "conductivity_in_100_nm_grains_W_per_m_K": 3.0, "conductivity_by_axis_within_one_100_nm_grain_W_per_m_K": {"a": 3.4, "b": 3.4, "c": 2.4}, "frequency_below_which_heat_is_carried_in_100_nm_grains_cm-1": {"50%": 70, "90%": 184}, "percent_of_heat_by_the_lowest_three_branches_in_100_nm_grains": 68, "lattice_thermal_diffusivity_mm2_per_s": 3.0, "isochoric_heat_capacity_MJ_per_m3_K": 1.44, "heat_carriers": {"median_free_path_nm": 25, "median_speed_km_per_s": 2.3, "median_lifetime_ps": 12, "percent_of_heat_capacity_that_carries_half_the_heat": 2.2}, "frequency_below_which_heat_is_carried_cm-1": {"50%": 60, "90%": 152}, "percent_of_heat_by_frequency_cm-1": {"0 to 25": 18, "25 to 50": 21, "50 to 75": 28, "75 to 100": 16, "100 to 125": 4, "125 to 150": 3, "150 to 175": 2, "175 to 200": 2, "200 to 225": 3, "over 225": 2}, "percent_of_heat_by_branch": {"1": 21, "2": 26, "3": 30, "4": 3, "5": 4, "6": 2, "7 to 18": 14}, "modes_that_carry_the_most_heat": [{"branch": 3, "at": "q = (1/15, 0, 0)", "equivalent_wavevectors": 4, "frequency_cm-1": 23, "speed_km_per_s": 4.7, "lifetime_ps": 96, "percent_of_heat": 4.5}, {"branch": 3, "at": "q = (1/15, 0, 1/9)", "equivalent_wavevectors": 8, "frequency_cm-1": 32, "speed_km_per_s": 4.5, "lifetime_ps": 36, "percent_of_heat": 2.7}, {"branch": 1, "at": "q = (1/15, 0, 1/9)", "equivalent_wavevectors": 8, "frequency_cm-1": 18, "speed_km_per_s": 2.7, "lifetime_ps": 88, "percent_of_heat": 2.3}, {"branch": 3, "at": "q = (0, 0, 1/9)", "equivalent_wavevectors": 2, "frequency_cm-1": 22, "speed_km_per_s": 4.5, "lifetime_ps": 97, "percent_of_heat": 2.1}, {"branch": 2, "at": "q = (1/15, 1/15, 0)", "equivalent_wavevectors": 4, "frequency_cm-1": 21, "speed_km_per_s": 3.0, "lifetime_ps": 110, "percent_of_heat": 1.8}, {"branch": 2, "at": "q = (1/15, 0, 0)", "equivalent_wavevectors": 4, "frequency_cm-1": 14, "speed_km_per_s": 2.8, "lifetime_ps": 100, "percent_of_heat": 1.7}, {"branch": 2, "at": "q = (1/15, 1/15, 1/9)", "equivalent_wavevectors": 8, "frequency_cm-1": 25, "speed_km_per_s": 3.0, "lifetime_ps": 54, "percent_of_heat": 1.5}, {"branch": 3, "at": "q = (2/15, 1/15, 1/9)", "equivalent_wavevectors": 16, "frequency_cm-1": 53, "speed_km_per_s": 4.0, "lifetime_ps": 17, "percent_of_heat": 1.5}], "heat_capacity_weighted_anharmonic_linewidth_percent_of_frequency": 1.2, "cubic_forces_at_classical_thermal_displacements_percent_of_harmonic": 18, "four_phonon_percent_of_heat_carrying_phonons_scattering": 7, "tunnelling_percent_of_conductivity": 2}, "structure": {"origin_choice": 2, "cell": {"a": 4.624, "c": 7.708}, "sites": [["Ca", "2c", 0.25, 0.25, 0.3399], ["Mg", "2a", 0.75, 0.25, 0], ["Sn", "2c", 0.25, 0.25, 0.761]], "relaxed_in": "r²SCAN", "starting_structure": "a calculated one from the Alexandria database"}, "ground_state": {"method": "r²SCAN", "program": "dft", "energy_above_hull_meV_per_atom": 24, "magnetic_order": "none"}, "notes_on_the_results": {"notes": ["The conductivity would be 9% higher without four-phonon scattering, and 1% lower in the relaxation-time approximation.", "Our own correction for the longest sound waves, which phono3py's mesh samples poorly, gives 9% of the conductivity.", "By the fitted force constants, the lowest optical mode at Γ is 79 cm⁻¹, moving the atoms mostly perpendicular to c, with 89% of its kinetic energy on Sn and 10% on Ca; and the lowest mode of the waves that double the cell, at Z, is 43 cm⁻¹, moving the atoms mostly perpendicular to c, with 73% of its kinetic energy on Sn, 15% on Mg and 12% on Ca. A mode can be low because its atoms are heavy, so these shares needn't show which atom is held most loosely.", "A separate calculation of its harmonic spectrum, by frozen waves, found no imaginary mode at its own wavevectors.", "The remaining notes are on the crystal's structure and ground state.", "The crystal lies 24 meV per atom above another structure of this formula, a measured one (COD 1539684) in space group Pnma.", "In r²SCAN, a gap as narrow as this crystal's is often half the real one, or less.", "Spin–orbit coupling takes the ground state's density of states at the Fermi level from 0.00 to 0.03 per eV per atom."]}, "run_times": {"this_property": ["Drawing of randomly displaced supercells: 1 s on 4 vCPUs (AMD EPYC).", "r²SCAN single point, 112 runs: from 5 s (18 atoms, 36 k-points) to 73 s (30 atoms, 4×4×4 k-mesh) on 16 vCPUs, summing to 36 min.", "phono3py and FourPhonon, phonon Boltzmann transport with three-phonon scattering and randomly sampled four-phonon processes, after a fit of force constants to given forces (6 atoms, 2,025 three-phonon q-points): 4.0 min on 16 vCPUs (Intel Xeon).", "Together these used 11 vCPU-hours."]}}